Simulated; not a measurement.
{"formula": "NpSe2I2", "space_group": "C2/m", "property": "band gap", "method": {"name": "HSE06, without phonons or spin–orbit coupling", "program": "dft", "known_error": "We have no test on such magnets, and in our tests on four magnetic dioxides of actinides HSE06 missed the measured gap by 0.3 eV on average."}, "notes": ["Whether the gap is direct is judged in the zone of the magnetic cell, which is twice as large as the crystal's primitive cell and folds its bands.", "Spin–orbit coupling, which is left out, splits a partly filled f shell, and may change this gap markedly.", "The remaining notes are on the crystal's structure and ground state.", "A partly filled 5f shell has several states in r²SCAN, and a calculation can end in one that is up to 0.1 eV per atom above the lowest, with another gap and another ranking of the magnetic orders.", "The ground state's moments on neptunium are the spins alone, without the orbital moments that spin–orbit coupling brings. The real moments on neptunium, and their order, may be quite different, or they may vanish.", "r²SCAN puts the filled 5f levels of neptunium too high and the empty ones too low, so the real gap may be much wider than r²SCAN's, as it was by 1.5 to 2 eV in our tests of three dioxides.", "r²SCAN+rVV10 can choose the wrong magnetic order, or give one to a crystal that really has none."], "caution": "The crystal's structure or ground state is in some doubt; see the notes after the results.", "structure": {"cell": {"a": 7.54, "b": 13.553, "c": 7.564, "beta": 111.61}, "sites": [["Np", "4g", 0, 0.1423, 0], ["Se", "4i", 0.1164, 0, 0.3099], ["Se", "4i", 0.3097, 0, 0.132], ["I", "8j", 0.2428, 0.1932, 0.7496]], "relaxed_in": "r²SCAN+rVV10", "starting_structure": "a calculated one from the Alexandria database"}, "values": {"band_gap_eV": 1.62, "gap_type": "indirect", "least_direct_gap_eV": 1.66, "band_gap_with_spin_orbit_eV": null}, "ground_state": {"method": "r²SCAN+rVV10", "program": "dft", "energy_above_hull_meV_per_atom": 32, "band_gap_eV": 0.75, "band_gap_with_spin_orbit_eV": 0.73, "magnetic_order": "antiferromagnetic"}, "notes_on_the_results": {"notes": ["HSE06 with spin–orbit coupling isn't set up here for magnets. The change that the coupling makes in r²SCAN+rVV10 would leave a gap of 1.60 eV, but what it does to this partly filled shell there needn't hold in HSE06.", "The remaining notes are on the crystal's structure and ground state.", "Another structure of this formula, one from Alexandria in space group P-1, lies 6 meV per atom below the crystal.", "In its magnetic order, a distortion strains the crystal by up to 0.3% and shifts atoms by up to 0.04 Å, which is averaged out in the structure that is given.", "The ground state's band edges weren't searched for again with spin–orbit coupling, so its gap with that may be too wide."]}, "run_times": {"this_property": ["HSE06 single point with band energies, 2 runs (20 atoms, 12 k-points, bands at 9 k-points, spin-polarised): 45 to 56 min each on 32 vCPUs (Intel Xeon).", "PBEsol+U single point, 2 runs (20 atoms, 4 k-points, spin-polarised): 22 s to 2.0 min each on 4 vCPUs (Intel Xeon).", "PBEsol+U search for the lowest filling of the orbitals (20 atoms, 4 k-points, spin-polarised, light settings): 3.6 min on 4 vCPUs (Intel Xeon).", "Together these used 54 vCPU-hours."]}}